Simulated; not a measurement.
{"property": "migration barrier of a dopant or an impurity", "host": "ZnS", "host_structure": "zinc-blende", "guest": "N", "defect": "interstitial N", "charge": 1, "unpaired_electrons": 2, "choice_of_charge": "A rough first look in r²SCAN tried the charges +3, +1, 0 and −1. This one was taken as the lowest of those over part of the gap. It needn't be the stable one at a given Fermi level.", "definition": "The highest point of the lowest path that was found on which the guest can travel without end in at least one direction, counted from the defect's lowest form (a form is a relaxed local minimum), at a fixed charge and spin. As for diffusion in equilibrium, the path needn't pass through that form, though a guest that starts there has to get out of it first. The guest may take a host atom's site while that atom stays beside it (within 3.3 Å for the lowest form, unless the path has a lower one, and about 4.7 Å on the way, or 0.3 Å more in the larger cell). It leaves out the energy to form the defect, and any trapping at others.", "method": "Plane-wave PAW DFT in our DFT code, on the host's r²SCAN lattice, with the supercell fixed and all atoms free. Forms were relaxed from many starts and joined by climbing-image elastic bands, in r²SCAN at 420 eV, in 64 sites with 2×2×2 k-points. The search then went on from its low forms and hops in 216 sites with one mean-value k-point. In all it took 145 relaxations and 110 bands in r²SCAN. r²SCAN's barrier is from single points on the deciding structures, at 520 eV with 2×2×2 k-points. HSE06's adds to each of those the change from r²SCAN to HSE06 in the 64-site cell, where both relaxed the forms and the bands. HSE06 had no search of its own. The number of unpaired electrons was held, and a path on which it changes could be lower. A charged cell has a uniform background, and no correction, which would nearly cancel in a barrier. There is no zero-point, thermal, spin–orbit or added dispersion term.", "known_errors": "Against measured barriers of interstitials, r²SCAN missed 13 in covalent semiconductors, mostly silicon, by 0.11 eV on average (at worst 0.75 too low); 5 of H, Li and He in TiO₂, SnO₂ and In₂O₃ by 0.42 eV on average (at worst 1.15 too low); and 10 loosely measured ones, most in nitrides, by 0.43 eV on average (at worst 1.15 too low). HSE06 did about as well. None was of a halogen or in HfO₂, ZrO₂ or Al₂O₃, and a measured barrier can include trapping or be along a harder direction. The search can miss a lower form or path. A second one, with other random starts and twice the effort, moved 3 of 97 barriers by over 0.1 eV. VASP, on the same structures, came within 0.02 eV of 18 r²SCAN barriers of closed-shell defects in hosts with a gap, on average, and 0.11 at worst.", "doubts": ["Some of these results are doubtful; see the notes after them."], "migration_barrier_eV": {"r2SCAN": 1.92, "HSE06": 1.99}, "r2SCAN_barrier_is_for_travel": "in all three dimensions", "directions": {"about": "These are r²SCAN's as relaxed, and those by extent count from form A. Directions and planes are in the conventional cell, and stand for their equivalents, which together may span more dimensions than one path does. All but the lowest had a lighter search, and so are upper bounds.", "r2SCAN_barriers_by_extent_of_travel_eV": {"in all three dimensions": 1.91}}, "path": {"about": "Structures and energies here are r²SCAN's as relaxed, before the final single points, and energies count from form A. A letter stands for all of a form's copies by symmetry, and a hop may be taken either way. Up to five of the lowest forms are listed, with those on the path. Other atoms than those named may lie well off their sites.", "forms": {"A": {"r2SCAN_energy_eV": 0.0, "is": "N 0.9 Å from a site of S. Nearest to the guest are 1 S at 1.57 Å and 2 Zn at 2.08 Å."}, "B": {"r2SCAN_energy_eV": 2.63, "is": "N between the sites. Nearest to the guest are 4 Zn at 2.27 Å and 6 S at 2.79 to 2.80 Å."}}, "hops": [{"hop": 1, "between": ["A", "A"], "largest_moves": "N by 3.8 Å", "r2SCAN_energies_along_it_eV": [0.0, 0.17, 0.53, 1.91, 0.97, 0.22, 0.16, 0.0], "is_the_highest": true}], "a_sequence_of_hops_that_repeats": [1], "at_the_highest_saddle": "Nearest to the guest are 1 Zn at 1.91 Å and 2 S at 1.94 Å."}, "other_spins_with_energies_over_this_lowest_form": [{"unpaired_electrons": 0, "is_a_closed_shell": true, "lowest_form_eV": {"r2SCAN": 0.6, "HSE06": 0.64}, "top_of_its_path_eV": {"r2SCAN": 1.32, "HSE06": 1.35}}], "r2SCAN_as_relaxed_by_sites_in_the_supercell_eV": {"64": 1.93, "216": 1.91, "64, for the larger cell's form and saddle": 1.93}, "structures": {"about": "The cells are the host's r²SCAN ones. The atoms are those within 4.5 Å of the guest, in Å from it, as r²SCAN relaxed them. The saddle needn't lie beside the lowest form.", "space_group": "F-43m (216)", "conventional_cell_ang": [[5.389, 0.0, 0.0], [0.0, 5.389, 0.0], [0.0, 0.0, 5.389]], "supercell_ang": [[0.0, -16.167, 0.0], [-16.167, 0.0, 0.0], [0.0, 0.0, -16.167]], "lowest_form": ["N 0.00 0.00 0.00", "S 0.01 -1.57 -0.02", "Zn -1.38 0.72 1.38", "Zn 1.38 0.73 -1.38", "S 0.04 1.89 2.74", "S 2.75 1.89 0.03", "S -2.75 1.89 -0.04", "S -0.04 1.89 -2.75", "Zn 1.60 -2.53 1.60", "Zn -1.61 -2.53 -1.61", "Zn 1.37 3.22 1.36", "Zn -1.37 3.22 -1.37", "S -2.62 -0.85 2.61", "S 2.61 -0.85 -2.62", "S 2.71 -0.88 2.70", "S -2.71 -0.87 -2.71", "Zn 1.34 0.47 4.07", "Zn 4.07 0.47 1.34", "Zn -4.07 0.47 -1.35", "Zn -1.35 0.47 -4.08"], "highest_saddle": ["N 0.00 0.00 0.00", "Zn 0.00 0.00 -1.91", "S 1.32 1.33 0.51", "S -1.33 -1.33 0.51", "Zn 2.76 -0.06 1.77", "Zn 0.06 -2.76 1.77", "Zn -0.06 2.76 1.77", "Zn -2.76 0.06 1.77", "S 1.47 -1.47 -2.64", "S -1.47 1.47 -2.64", "S 1.36 -1.36 3.06", "S -1.36 1.36 3.06", "Zn 2.66 2.66 -1.07", "Zn -2.67 -2.66 -1.07", "Zn 2.70 -2.70 -1.04", "Zn -2.70 2.70 -1.04", "S 4.03 -1.34 0.30", "S 1.34 -4.03 0.30", "S -1.34 4.03 0.30", "S -4.03 1.34 0.30", "Zn 0.00 0.00 4.39"]}, "notes_on_the_results": {"doubts": ["If the spin changes on the way, to 0 unpaired electrons, the barrier in r²SCAN could be as low as 1.32 eV. The crossing between the spins wasn't calculated.", "If the spin changes on the way, to 0 unpaired electrons, the barrier in HSE06 could be as low as 1.35 eV. The crossing between the spins wasn't calculated.", "In r²SCAN, in the smaller cell, this record's own spin lies at only 1.59 eV at the highest saddle of the path with 0 unpaired electrons. So the search may have missed a lower path that needs no change of spin, though that path wasn't followed in this spin, and could be higher elsewhere."]}, "warnings_in_any_run_including_those_set_aside": {"cutoff_below_recommended": "The cutoff of 420 eV is below the recommended 500 eV.", "changed_spin": "The magnetic moment of an atom or the cell changed by 0.1 Bohr magnetons between two SCF runs.", "lost_moment": "An atom or the cell lost its initial magnetic moment.", "neb_end_point": "The last end point is at least 0.312 eV higher than another geometry on the same side of the energy maximum, so the barrier from this end point is underestimated.", "excitonic_instability": "At image 1 and image 2: This calculation may have missed a lower-energy state that has a band gap or unpaired electrons."}, "run_times": ["a first look at one charge, with several r²SCAN relaxations side by side, in our DFT code (65 atoms): 794 s on 16 vCPUs (AMD EPYC).", "a stretch of the search, which is many r²SCAN relaxations and elastic bands, in our DFT code, 12 runs (65 to 217 atoms): 996 to 7,912 s each on 16 vCPUs (AMD EPYC, Intel Xeon).", "r²SCAN single point, in our DFT code, 6 runs (65 atoms): 28 to 70 s each on 16 vCPUs (AMD EPYC, Intel Xeon).", "a stretch of the search, which is many r²SCAN relaxations and elastic bands, in our DFT code (217 atoms): 4,612 s on 32 vCPUs (AMD EPYC).", "r²SCAN single point, at the higher cutoff and on the finer mesh, in our DFT code, 4 runs (217 atoms): 686 to 943 s each on 16 vCPUs (AMD EPYC, Intel Xeon).", "relaxations in r²SCAN and then in HSE06, in our DFT code, 2 runs (65 atoms): 354 to 553 s each on 16 vCPUs (Intel Xeon).", "elastic bands in r²SCAN and then in HSE06, with their ends' relaxations, in our DFT code, 2 runs (65 atoms): 1,365 to 1,903 s each on 16 vCPUs (AMD EPYC).", "elastic bands in r²SCAN and then in HSE06, with their ends' relaxations, in our DFT code, 2 runs (65 atoms): 1,384 to 1,391 s each on 32 vCPUs (AMD EPYC, Intel Xeon).", "HSE06 single point, in our DFT code, 2 runs (65 atoms): 301 to 319 s each on 16 vCPUs (AMD EPYC, Intel Xeon).", "r²SCAN single points that test a closed shell against spin-polarised states, in our DFT code (217 atoms): 1,177 s on 16 vCPUs (Intel Xeon).", "r²SCAN and HSE06 single points that test a closed shell against spin-polarised states, in our DFT code, 2 runs (65 atoms): 1,967 to 2,160 s each on 16 vCPUs (Intel Xeon)."]}